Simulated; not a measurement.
{"formula": "Ba2MnSbSe5", "space_group": "Cmc2_1", "property": "plasma frequency and Fermi velocity", "method": {"name": "r²SCAN+rVV10", "program": "The DFT code and BoltzTraP2 26.3.1", "known_error": "In our tests on 28 metals, its plasma frequencies missed the measured ones by 13% in the median and were mostly too high, most of all in the magnets Fe and FeSn, at 1.7 and 2.6 times the measured."}, "notes": ["BoltzTraP2 interpolated the bands from 204 irreducible k-points. The sums over the Fermi surface are at 300 K, without spin–orbit coupling. The plasma frequency is Drude's, unscreened. All electrons are taken to have one mean free path λ, which isn't calculated. Correlations that make electrons heavier are left out.", "These are the figures of the magnetic order that is given, and can change much with that order.", "The remaining notes are on the crystal's structure and ground state.", "Without a U, r²SCAN+rVV10 can turn an insulating sulfide or selenide with moments into a metal, as r²SCAN did GaV₄S₈ in our tests, though most such metals had no gap in HSE06 either.", "r²SCAN+rVV10 can give a metal moments that are too large, or that the real one lacks, and can choose the wrong order."], "values": {"plasma_frequency_eV": 0.91, "rms_fermi_velocity_1e5_m_per_s": 1.45, "resistivity_times_mean_free_path_1e-16_ohm_m2": 93.3, "lowest_plasma_frequency_eV": 0.37, "highest_plasma_frequency_eV": 1.29, "resistivity_times_mean_free_path_along_best_axis_1e-16_ohm_m2": 48.5, "resistivity_times_mean_free_path_along_worst_axis_1e-16_ohm_m2": 424, "spin_polarisation_of_current_percent": 97}, "structure": {"cell": {"a": 4.326, "b": 18.54, "c": 13.016}, "sites": [["Ba", "4a", 0, 0.1146, 0], ["Ba", "4a", 0, 0.1293, 0.3651], ["Mn", "4a", 0, 0.4487, 0.2653], ["Sb", "4a", 0, 0.2052, 0.662], ["Se", "4a", 0, 0.0259, 0.6822], ["Se", "4a", 0, 0.2902, 0.0201], ["Se", "4a", 0, 0.3168, 0.3154], ["Se", "4a", 0, 0.3451, 0.6808], ["Se", "4a", 0, 0.4928, 0.9304]], "relaxed_in": "r²SCAN+rVV10", "starting_structure": "a calculated one from the Alexandria database"}, "ground_state": {"method": "r²SCAN+rVV10", "program": "dft", "energy_above_hull_meV_per_atom": 52, "magnetic_order": "ferromagnetic"}, "notes_on_the_results": {"notes": ["The plasma frequency is 1.29 eV along a, 0.82 along c and 0.37 along b, with a root mean square of 0.91.", "The resistivity times λ is 48.5 × 10⁻¹⁶ Ω m² along a, 109 along c and 424 along b, with a harmonic mean of 93.3.", "The mean plasma frequency is 0.90 eV for the majority spin and 0.10 eV for the minority spin, which add in squares. In these sums the two spins have 0.43 and 0.01 states per eV and atom, with root-mean-square velocities of 1.45 and 1.40 × 10⁵ m/s. With one relaxation time, the current's spin polarisation is 97%, in favour of the majority spin."]}, "run_times": {"this_property": ["r²SCAN+rVV10 single point with band energies, 5 runs (18 atoms, 320 k-points, spin-polarised): from 1.7 min (bands at 34 k-points) to 5.3 min (bands at 320 k-points) on 16 vCPUs (AMD EPYC), summing to 18 min.", "BoltzTraP2, band interpolation and Boltzmann transport, 3 runs (18 atoms): from 2 s (9 bands, 34 irreducible k-points) to 3 s (10 bands, 204 irreducible k-points) on 4 vCPUs (Intel Xeon), summing to 7 s.", "Together these used 4.9 vCPU-hours."]}}